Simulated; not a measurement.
{"formula": "ZnInGaTe2Se2", "space_group": "P1", "property": "Seebeck coefficient against doping and temperature", "of": {"carriers": "electrons"}, "method": {"name": "Boltzmann equation at a constant relaxation time, on HSE06's bands with spin–orbit coupling, as our own script fitted them to its levels and r²SCAN's", "program": "The DFT code and BoltzTraP2 26.3.1", "known_error": "In our only tests with gaps over 1 eV in r²SCAN, on three oxides and TiCoSb, whose gaps reach 2.2 eV, it fell short of all 14 measured coefficients, typically by a third."}, "notes": ["BoltzTraP2 interpolated the bands from 486 k-points that symmetry leaves distinct, and misses further points near the edges by about 1 meV.", "Each mass is that of one parabolic band with as many electrons and the same conductivity or Seebeck coefficient.", "The values without an axis are for grains of all orientations side by side. In so low a symmetry the axes are the conductivity's principal ones, which are found anew at each doping and temperature.", "While one sign of carrier conducts, the coefficient depends on how the relaxation time changes with energy, and not on its length. The second set of values has scattering in proportion to the density of states, which in doped crystals missed measurements by more, nearly always falling short, and sometimes had the wrong sign.", "Doping only moves the Fermi level in the static crystal's bands, which is crude at 10²¹ per cm³. Phonon drag and polarons are left out, and whether the crystal can be so doped or so heated isn't calculated.", "The remaining notes are on the crystal's structure and ground state.", "The gap in r²SCAN+rVV10 is typically 20 to 30% too narrow, by our tests.", "With spin–orbit coupling a gap in r²SCAN+rVV10 is usually too narrow, so it needn't be nearer the real one than the gap without."], "caution": "Some of these results are doubtful; see the notes after them.", "values": {"net_doping_per_cm3": [1e+18, 1e+19, 1e+20, 1e+21], "seebeck_coefficient_microvolt_per_K": {"300 K": [-264, -100, -57, null], "600 K": [-368, -190, -105, null], "900 K": [-458, -274, -152, null]}, "seebeck_coefficient_with_scattering_by_density_of_states_microvolt_per_K": {"300 K": [-216, -59, 3, null], "600 K": [-296, -113, 0, null], "900 K": [-353, -163, -22, null]}, "seebeck_coefficient_by_axis_microvolt_per_K": {"best conducting": {"300 K": [-264, -101, -58, null], "600 K": [-368, -191, -107, null], "900 K": [-460, -276, -155, null]}, "second": {"300 K": [-264, -101, -56, null], "600 K": [-368, -191, -104, null], "900 K": [-458, -274, -151, null]}, "third": {"300 K": [-264, -99, -57, null], "600 K": [-367, -190, -104, null], "900 K": [-456, -271, -145, null]}}, "conductivity_over_relaxation_time_1e18_per_ohm_m_s": {"300 K": [0.17, 1.5, 11, null], "600 K": [0.15, 1.4, 11, null], "900 K": [0.13, 1.2, 9.7, null]}, "conductivity_over_relaxation_time_by_axis_1e18_per_ohm_m_s": {"best conducting": {"300 K": [0.2, 1.9, 14, null], "600 K": [0.18, 1.7, 13, null], "900 K": [0.16, 1.5, 12, null]}, "second": {"300 K": [0.18, 1.7, 13, null], "600 K": [0.17, 1.6, 12, null], "900 K": [0.14, 1.4, 11, null]}, "third": {"300 K": [0.11, 1.1, 7.6, null], "600 K": [0.1, 0.96, 7.2, null], "900 K": [0.086, 0.83, 6.5, null]}}, "undoped_seebeck_coefficient_microvolt_per_K": {"900 K": -617}, "undoped_seebeck_coefficient_with_scattering_by_density_of_states_microvolt_per_K": {"900 K": -957}, "undoped_seebeck_coefficient_by_axis_microvolt_per_K": {"best conducting": {"900 K": -421}, "second": {"900 K": -787}, "third": {"900 K": -746}}, "undoped_conductivity_over_relaxation_time_1e18_per_ohm_m_s": {"900 K": 8.2e-05}, "undoped_conductivity_over_relaxation_time_by_axis_1e18_per_ohm_m_s": {"best conducting": {"900 K": 0.00011}, "second": {"900 K": 8.4e-05}, "third": {"900 K": 5.4e-05}}, "undoped_carriers_of_each_sign_per_cm3": {"900 K": 500000000000000.0}, "fermi_level_above_the_conduction_band_bottom_eV": {"300 K": [-0.01, 0.09, 0.31, null], "600 K": [-0.08, 0.06, 0.29, null], "900 K": [-0.19, 0.0, 0.25, null]}, "conductivity_mass_in_electron_masses": {"300 K": [0.17, 0.18, 0.25, null], "600 K": [0.19, 0.2, 0.26, null], "900 K": [0.22, 0.23, 0.29, null]}, "seebeck_mass_in_electron_masses": {"300 K": [0.16, 0.17, 0.42, null], "600 K": [0.19, 0.21, 0.41, null], "900 K": [0.25, 0.28, 0.44, null]}, "highest_power_factor_over_relaxation_time_1e10_W_per_m_K2_s": {"300 K": 3.9, "600 K": 15, "900 K": 31}, "doping_at_that_power_factor_per_cm3": {"300 K": 2e+20, "600 K": 5e+20, "900 K": 6e+20}, "seebeck_coefficient_at_that_power_factor_microvolt_per_K": {"300 K": -49, "600 K": -64, "900 K": -91}, "with_a_coefficient_of_at_least_100_microvolt_per_K": {"highest_power_factor_over_relaxation_time_1e10_W_per_m_K2_s": {"300 K": 1.6, "600 K": 13, "900 K": 30}, "doping_at_that_power_factor_per_cm3": {"300 K": 5e+18, "600 K": 1e+20, "900 K": 4e+20}, "seebeck_coefficient_at_that_power_factor_microvolt_per_K": {"300 K": -136, "600 K": -100, "900 K": -100}}, "gap_of_these_bands_eV": 1.75}, "structure": {"cell": {"a": 5.882, "b": 5.954, "c": 7.055, "alpha": 113.91, "beta": 114.61, "gamma": 89.97}, "sites": [["Zn", "1a", 0, 0, 0], ["In", "1a", 0.5017, 0.4669, 0.0059], ["Ga", "1a", 0.7282, 0.2311, 0.5031], ["Te", "1a", 0.1091, 0.6143, 0.7198], ["Te", "1a", 0.9141, 0.8721, 0.2844], ["Se", "1a", 0.364, 0.3589, 0.2714], ["Se", "1a", 0.6174, 0.0844, 0.7354]], "relaxed_in": "r²SCAN+rVV10", "starting_structure": "a calculated one from the Open Quantum Materials Database"}, "ground_state": {"method": "r²SCAN+rVV10", "program": "dft", "energy_above_hull_meV_per_atom": 28, "magnetic_order": "none"}, "notes_on_the_results": {"notes": ["The bands are r²SCAN's, corrected by a fit to HSE06's own levels at 44 k-points. Near the edges the fit misses a point that is left out of it by about 3 meV, on average.", "The bands have a gap of 1.75 eV, against a gap of 1.39 eV in r²SCAN with spin–orbit coupling.", "Within 0.3 eV of their bottom, the conduction bands have minima at Γ (one valley), at the zone-boundary point k = (0.5, −0.5, 0) (one valley, 0.23 eV higher) and at the zone-boundary point k = (0.5, 0.5, −0.5) (one valley, 0.27 eV higher). Here k is in the reciprocal axes of the conventional cell. Valleys with a barrier of under 15 meV between them count as one.", "The undoped values hang on the gap, and the coefficient above all on the assumption that electrons and holes have the same relaxation time. At 900 K they hold only for a perfect crystal, since a real one's defects can outnumber so few carriers. At 900 K the coefficient can be tens of μV/K off, since the sums count no state over 18 kT from the Fermi level. At 300 and 600 K the gap is too wide for the sums to give them.", "A null Seebeck coefficient at one doping is where the Fermi level would lie over 0.5 eV beyond the gap, which wasn't calculated.", "The highest power factor is sought among the dopings of 10¹⁷ to 10²¹ per cm³ that give the coefficient the carriers' own sign, and leave the Fermi level within 0.5 eV of the gap. At 600 and 900 K it is still rising at one of those limits. At 300, 600 and 900 K its coefficient is under 100 μV/K in size, so the carriers' own conduction of heat would leave a poor thermoelectric."]}, "run_times": {"this_property": ["r²SCAN single point (7 atoms, 4×4×4 k-mesh): 13 s on 4 vCPUs (AMD EPYC).", "r²SCAN single point (7 atoms, 240 k-points): 14 s on 16 vCPUs (AMD EPYC).", "r²SCAN single point with band energies (7 atoms, 4×4×4 k-mesh, bands at 196 k-points): 16 s on 16 vCPUs (AMD EPYC).", "r²SCAN single point with band energies (7 atoms, 4×4×4 k-mesh, bands at 7 k-points): 11 s on 4 vCPUs (AMD EPYC).", "r²SCAN+SOC single point with band energies, 6 runs (7 atoms, 4×4×4 k-mesh): from 17 s (bands at 77 k-points) to 58 s (bands at 129 k-points) on 16 vCPUs, summing to 4.1 min.", "Gaussian-process model of a hybrid's correction to the bands, 3 runs: 2 to 3 s each on 4 vCPUs (Intel Xeon), summing to 7 s.", "HSE06+SOC single point with band energies, 2 runs (7 atoms, 3×3×3 k-mesh, light settings): 2.7 min (bands at 12 k-points) and 3.3 min (bands at 18 k-points) on 16 vCPUs (Intel Xeon).", "BoltzTraP2, band interpolation and Boltzmann transport (7 atoms, 12 bands, 486 irreducible k-points): 12 s on 4 vCPUs (Intel Xeon).", "BoltzTraP2, band interpolation and search for valleys (7 atoms, 12 bands, 486 irreducible k-points): 8 s on 4 vCPUs (Intel Xeon).", "Together these used 2.9 vCPU-hours."]}}